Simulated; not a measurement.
{"formula": "Sm2Ru2O7", "space_group": "Fd-3m", "property": "Bader charges", "method": {"name": "r²SCAN, with Bader's analysis of the density", "program": "our DFT code", "known_error": "In our tests on ten compounds of lanthanides with 4f in the core, our DFT code's charge on the lanthanide was 0.03 to 0.08 e higher than VASP's, and no other element's differed by more."}, "notes": ["Sites are numbered by element in the order of the structure's list, and are given only where an element's atoms differ by 0.05 e or more.", "A Bader charge is not an oxidation state: in a salt it's usually smaller, and in an alloy it also counts how the atoms share the space.", "Our own script averages the atoms' charges, and gives any maximum of the density on a bond between two like atoms of a non-metal or metalloid to those atoms.", "The remaining notes are on the crystal's structure and ground state.", "Sm is calculated as trivalent, with its 4f electrons held in the core, so their moment and levels are left out. Its PAW file is pslibrary's, regenerated with an added f projector that was set by agreement with VASP.", "Sm's empty 4f level may really lie below the conduction band, and narrow the gap.", "r²SCAN can choose the wrong magnetic order, or give one to a crystal that really has none."], "caution": "The crystal's structure or ground state is in some doubt; see the notes after the results.", "structure": {"origin_choice": 2, "cell": {"a": 10.288}, "sites": [["Sm", "16c", 0, 0, 0], ["Ru", "16d", 0.5, 0.5, 0.5], ["O", "8a", 0.125, 0.125, 0.125], ["O", "48f", 0.4171, 0.125, 0.125]], "relaxed_in": "r²SCAN", "starting_structure": "a calculated one from the Materials Project"}, "values": {"mean_charges_e": {"Sm": 2.22, "Ru": 1.89, "O": -1.18}, "charges_of_unlike_sites_e": {"O1": -1.41, "O2": -1.14}, "mean_basin_volumes_Å3": {"Sm": 14.6, "Ru": 11.2, "O": 12.1}}, "ground_state": {"method": "r²SCAN", "program": "our DFT code", "energy_above_hull_meV_per_atom": 0, "magnetic_order_without_4f_moments": "antiferromagnetic", "kind_of_order_is_decided_in_this_method": false}, "notes_on_the_results": {"notes": ["The remaining notes are on the crystal's structure and ground state.", "The magnetic order is undecided, since the states that were compared may fill their orbitals differently.", "In its magnetic order, a distortion shifts atoms by up to 0.02 Å, which is averaged out in the structure that is given.", "Without a U, the gap in r²SCAN of a compound with moments on an open d shell can be several times too narrow.", "The ground state leaves out spin–orbit coupling, which is strong on Ru, and can change or remove the moments, and with them the order and any gap."]}, "run_times": {"this_property": ["Our DFT code, r²SCAN single point with Bader charges (44 atoms, 72 k-points, spin-polarised): 73 s on 16 vCPUs (AMD EPYC)."]}}